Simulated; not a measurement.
{"material": "amorphous SiO₂/largely crystalline HfO₂ with an oxide layer of 50% C and 50% Y", "family": "dipole layers between amorphous silica and largely crystalline hafnia", "design": {"dopant": "Y", "codopant": "C", "share": 50}, "added_cations_1e14_per_cm2": {"C": 3.63, "Y": 3.63}, "method": "Learned potentials made this structure. NEP89 quenched the two films, and PET-MAD relaxed them, and then, with every mass set to 25 u, melted the middle of the stack at 5000 K, held it at 3200 K for 4.5 ps, cooled it to 1400 K in 9 ps and then to 100 K, and relaxed it. r²SCAN at 500 eV (PAW, Γ point, dipole correction) then relaxed it for up to 12 steps, towards 0.12 eV/Å. Atoms tagged 0 stayed where the potentials put them, and those tagged 2 moved as one body. The undoped stacks' and crystalline oxides' values were calculated beforehand in the DFT code, with the same PAW files. A threshold shift is the vacuum step of a blank, which is the same stack with a layer of HfO₂, less this stack's. In trials with C alone, no chain of bonds joined the silica to the hafnia in 12 of 16 cells. The shift of such a cell is that of two separate faces with the oxide between them, and not of a bonded gate stack. About half of the carbon was free CO₂.", "check_against_measurements": "This method missed its check: for six elements, differences between mean shifts were 0.32 V off, where 0.25 was allowed and predicting no change gives 0.44. That supports a large change's direction, and not its size. The other quantities are unchecked. No measured shift was compared for C. Measured with Y alone, in other stacks: −0.14 V for 0.1 nm of its oxide, and −0.22 V for 0.7 nm (Zheng et al., IEEE Transactions on Electron Devices, 2022).", "limits": "There is no silicon channel, gate metal or fixed charge, and the layer was put at the interface by hand. The potentials have no explicit long-range electrostatics. PET-MAD's energies favour large dipoles more than r²SCAN's do, so it probably exaggerates differences between layers. The slab's free faces can set its gap. The melt's height is fixed by an assumed volume for each oxide, which the added thickness mostly repeats.", "note": "This is one small glass. Its step scatters from glass to glass by 0.6 to 1.2 V, depending on the layer, so only the mean of many is a prediction. A state's shares are as the DFT code divides it among the atoms, and another division would give other shares.", "zero_of_the_shifts": "The blank only adds HfO₂ to HfO₂, which should shift nothing, yet its vacuum step lies 0.26 ± 0.05 V from that of the stack with no layer, for an unknown cause. So the zero of these shifts is unsure by about that much, and those from the blank were mostly more negative than the measured ones.", "threshold_shift_of_all_cells_V": {"mean": -0.481, "standard_error": 0.088, "cells": 124, "mean_from_the_stack_with_no_layer": -0.215}, "r2SCAN": {"vacuum_step_hafnia_less_silica_eV": 0.008, "slab_gap_eV": 3.74, "highest_filled_state_shares": {"O": 0.93, "Si": 0.0, "Hf": 0.06, "Y": 0.0, "C": 0.0}, "lowest_empty_state_shares": {"O": 0.62, "Si": 0.24, "Hf": 0.0, "Y": 0.12, "C": 0.02}, "threshold_shift_V": -1.616, "largest_force_left_eV_per_angstrom": 0.115, "dopants": {"C": {"effective_coordination_number": 2.49, "oxygen_bond_angstrom": 1.224, "share_of_its_oxygens_on_Si": 0.0, "share_of_its_oxygens_on_Hf": 0.3}, "Y": {"effective_coordination_number": 4.71, "oxygen_bond_angstrom": 2.235, "share_of_its_oxygens_on_Si": 0.38, "share_of_its_oxygens_on_Hf": 0.31}}, "Si_O_Si_bridges": 47, "oxygens_on_one_Si": 3, "O_O_bonds": 0}, "structure_from_the_learned_potentials": {"cell_angstrom": [10.5, 10.5, 30.0], "elements": "O O O Si O Si O Si O O O Si Si O Si O Si O O Si O O O Si Si O O O Si Si O Si O Si O Si O Si O Si O O Si O Si O O O O Si O O O O O O O O O O Si O Si O Si O O O O O Si O Hf Hf O Hf O O O O O O Hf O Hf Hf O Hf O Hf O O O O O Hf Hf Hf O O Hf O Hf O O O O Hf Hf O O O Hf O O O Hf O O Hf O O O Hf O O O O O O Hf O Hf O O O Hf O O Hf O O Hf O O Y O C O O O Y O O Y O C O Y O O C C O O O", "tags": "1110100110100011111010010000001110010101011001001011010100111100100011102221121221221211112211121112121211212121221211222122212121112122121212211111111111111111111111", "positions_angstrom": [[2.773, 5.724, 10.098], [2.772, 9.537, 13.074], [4.525, 0.334, 9.972], [3.048, 6.274, 8.614], [5.982, 6.343, 10.283], [3.704, 4.766, 6.149], [3.866, 1.414, 7.659], [5.02, 9.548, 10.839], [0.506, 9.057, 12.432], [5.513, 8.206, 5.534], [6.812, 5.067, 12.294], [8.765, 9.824, 6.467], [5.03, 0.634, 8.476], [2.208, 0.648, 5.71], [2.25, 8.757, 11.757], [5.786, 10.086, 12.202], [5.668, 7.441, 9.129], [8.316, 9.064, 12.17], [8.611, 1.574, 9.94], [8.962, 6.721, 6.658], [4.384, 6.092, 12.346], [8.94, 5.704, 7.938], [10.147, 10.12, 5.622], [2.926, 5.909, 11.698], [7.987, 1.631, 8.453], [7.657, 6.452, 5.687], [0.04, 3.918, 9.095], [5.44, 9.821, 7.584], [5.764, 9.775, 5.978], [8.961, 4.293, 8.734], [1.95, 7.114, 12.106], [6.911, 9.1, 12.978], [0.789, 1.303, 9.332], [3.611, 1.467, 6.059], [2.461, 5.691, 5.546], [5.901, 6.347, 11.91], [8.666, 0.412, 7.656], [9.057, 1.993, 11.416], [1.766, 6.825, 7.793], [0.806, 10.163, 9.31], [6.324, 6.992, 7.731], [7.854, 4.265, 9.984], [3.59, 3.145, 11.431], [6.371, 1.542, 8.526], [6.106, 6.777, 6.126], [9.59, 0.737, 12.256], [8.414, 3.063, 7.804], [5.112, 5.533, 5.723], [1.9, 9.499, 10.294], [1.471, 6.856, 6.184], [6.13, 8.809, 9.887], [9.917, 9.662, 10.065], [4.819, 0.511, 5.382], [3.4, 1.982, 12.507], [8.879, 8.308, 7.063], [5.204, 3.424, 11.028], [3.632, 4.993, 7.769], [3.628, 3.132, 5.736], [2.681, 4.359, 12.25], [0.027, 2.841, 11.393], [9.72, 9.682, 11.697], [3.886, 8.503, 11.213], [1.202, 9.896, 6.129], [1.726, 8.403, 5.649], [6.843, 3.845, 11.241], [1.096, 9.805, 7.733], [4.09, 7.516, 8.812], [7.354, 10.024, 5.65], [7.745, 2.714, 12.03], [2.508, 2.986, 10.178], [0.908, 2.792, 9.935], [10.402, 6.494, 5.916], [4.14, 9.428, 24.184], [9.397, 9.423, 24.196], [5.286, 0.675, 24.618], [2.969, 9.223, 20.549], [5.115, 1.968, 15.412], [0.36, 2.423, 22.799], [3.446, 9.531, 15.65], [5.612, 5.927, 22.799], [5.283, 4.178, 24.613], [1.999, 0.616, 20.834], [4.136, 5.924, 24.183], [8.142, 2.423, 22.613], [6.072, 0.685, 19.3], [1.478, 0.675, 23.081], [6.807, 4.109, 21.0], [0.036, 7.786, 18.188], [9.251, 7.359, 19.922], [8.083, 5.865, 20.486], [0.363, 9.425, 22.801], [8.138, 5.927, 22.612], [2.159, 9.44, 18.602], [10.486, 1.195, 17.08], [7.259, 2.432, 19.013], [1.472, 7.674, 23.077], [5.741, 3.894, 19.22], [2.881, 2.702, 20.407], [6.959, 7.76, 20.945], [2.846, 0.68, 24.556], [3.204, 8.332, 17.172], [0.04, 7.669, 24.611], [2.557, 6.051, 20.179], [5.282, 7.675, 24.614], [3.945, 4.456, 19.835], [9.297, 4.369, 20.203], [8.101, 0.675, 24.574], [5.498, 7.684, 19.285], [4.137, 2.424, 24.186], [7.246, 9.445, 18.859], [2.885, 5.922, 22.594], [2.076, 2.225, 18.726], [1.474, 4.173, 23.079], [2.891, 9.436, 22.596], [1.704, 4.236, 20.989], [5.618, 9.428, 22.804], [8.518, 2.613, 20.55], [4.143, 7.516, 20.793], [2.843, 4.176, 24.552], [9.394, 2.421, 24.196], [0.358, 5.922, 22.796], [2.055, 1.046, 14.625], [8.097, 7.676, 24.569], [6.728, 4.176, 23.095], [0.039, 4.172, 24.613], [4.805, 2.072, 19.975], [2.89, 2.423, 22.595], [4.718, 9.706, 19.601], [2.843, 7.677, 24.546], [7.255, 0.58, 20.945], [8.477, 9.222, 20.423], [10.191, 2.249, 15.127], [9.392, 5.921, 24.195], [5.421, 8.232, 17.28], [8.096, 4.174, 24.569], [8.146, 9.433, 22.613], [0.831, 0.714, 18.911], [0.044, 0.672, 24.616], [1.612, 7.774, 20.977], [6.732, 0.676, 23.098], [3.722, 6.858, 18.522], [5.617, 2.425, 22.805], [6.727, 7.676, 23.096], [1.32, 8.02, 16.484], [5.342, 3.113, 17.292], [4.151, 0.411, 14.096], [9.948, 1.404, 20.118], [4.83, 6.068, 15.435], [5.937, 0.928, 17.192], [6.4, 7.585, 12.761], [10.071, 9.532, 19.177], [1.301, 2.572, 13.57], [3.73, 6.435, 15.573], [6.551, 5.831, 19.058], [1.296, 9.465, 14.73], [5.91, 5.706, 15.286], [10.382, 5.918, 14.156], [9.867, 0.038, 15.3], [7.331, 9.04, 16.604], [6.82, 9.533, 14.496], [1.133, 6.266, 18.821], [5.464, 2.023, 16.618], [10.176, 1.178, 15.825], [8.953, 7.752, 17.043], [0.451, 4.901, 14.127], [9.825, 6.921, 14.185]]}, "structure_after_r2SCAN": {"cell_angstrom": [10.5, 10.5, 30.0], "elements": "O O O Si O Si O Si O O O Si Si O Si O Si O O Si O O O Si Si O O O Si Si O Si O Si O Si O Si O Si O O Si O Si O O O O Si O O O O O O O O O O Si O Si O Si O O O O O Si O Hf Hf O Hf O O O O O O Hf O Hf Hf O Hf O Hf O O O O O Hf Hf Hf O O Hf O Hf O O O O Hf Hf O O O Hf O O O Hf O O Hf O O O Hf O O O O O O Hf O Hf O O O Hf O O Hf O O Hf O O Y O C O O O Y O O Y O C O Y O O C C O O O", "tags": "1110100110100011111010010000001110010101011001001011010100111100100011102221121221221211112211121112121211212121221211222122212121112122121212211111111111111111111111", "positions_angstrom": [[2.744, 5.805, 10.114], [2.894, 9.893, 12.896], [4.574, 0.355, 9.988], [3.048, 6.274, 8.614], [6.011, 6.385, 10.286], [3.704, 4.766, 6.149], [3.866, 1.414, 7.659], [5.13, 9.583, 10.841], [0.632, 9.231, 12.406], [5.513, 8.206, 5.534], [6.843, 5.106, 12.291], [8.765, 9.824, 6.467], [5.03, 0.634, 8.476], [2.208, 0.648, 5.71], [2.353, 8.918, 11.727], [5.99, 10.124, 12.141], [5.674, 7.462, 9.126], [8.449, 8.845, 12.019], [8.628, 1.593, 9.924], [8.962, 6.721, 6.658], [4.422, 6.124, 12.331], [8.94, 5.704, 7.938], [10.147, 10.12, 5.622], [2.95, 6.036, 11.707], [7.987, 1.631, 8.453], [7.657, 6.452, 5.687], [0.04, 3.918, 9.095], [5.44, 9.821, 7.584], [5.764, 9.775, 5.978], [8.961, 4.293, 8.734], [2.046, 7.281, 12.148], [7.099, 9.088, 12.895], [0.852, 1.33, 9.312], [3.611, 1.467, 6.059], [2.461, 5.691, 5.546], [5.937, 6.39, 11.915], [8.666, 0.412, 7.656], [9.023, 1.972, 11.427], [1.766, 6.825, 7.793], [0.871, 10.194, 9.298], [6.324, 6.992, 7.731], [7.863, 4.3, 9.976], [3.586, 3.295, 11.387], [6.371, 1.542, 8.526], [6.106, 6.777, 6.126], [9.399, 0.663, 12.248], [8.414, 3.063, 7.804], [5.112, 5.533, 5.723], [2.009, 9.524, 10.213], [1.471, 6.856, 6.184], [6.183, 8.836, 9.834], [9.998, 9.688, 10.039], [4.819, 0.511, 5.382], [3.434, 2.149, 12.469], [8.879, 8.308, 7.063], [5.197, 3.545, 10.968], [3.632, 4.993, 7.769], [3.628, 3.132, 5.736], [2.657, 4.486, 12.235], [0.026, 2.772, 11.415], [9.78, 9.672, 11.663], [3.992, 8.548, 11.227], [1.202, 9.896, 6.129], [1.726, 8.403, 5.649], [6.845, 3.895, 11.228], [1.096, 9.805, 7.733], [4.09, 7.516, 8.812], [7.354, 10.024, 5.65], [7.709, 2.729, 12.0], [2.489, 3.084, 10.164], [0.898, 2.804, 9.954], [10.402, 6.494, 5.916], [4.65, 9.83, 23.889], [9.907, 9.825, 23.901], [5.797, 1.077, 24.323], [3.532, 9.602, 20.291], [5.291, 2.465, 15.131], [0.871, 2.825, 22.504], [3.841, 9.72, 15.313], [6.122, 6.329, 22.504], [5.793, 4.58, 24.318], [2.458, 1.004, 20.578], [4.646, 6.327, 23.888], [8.653, 2.825, 22.318], [6.556, 1.055, 18.944], [1.988, 1.077, 22.786], [7.319, 4.45, 20.7], [0.486, 7.87, 17.998], [9.809, 7.764, 19.794], [8.623, 6.233, 20.216], [0.874, 9.827, 22.506], [8.648, 6.329, 22.317], [2.842, 10.051, 18.339], [10.714, 1.636, 17.009], [7.745, 2.805, 18.673], [1.983, 8.076, 22.782], [6.232, 4.276, 18.924], [3.361, 3.078, 20.109], [7.494, 8.19, 20.629], [3.357, 1.082, 24.261], [3.757, 8.772, 17.016], [0.55, 8.072, 24.316], [3.068, 6.395, 19.976], [5.792, 8.078, 24.319], [4.444, 4.838, 19.555], [9.775, 4.667, 19.917], [8.611, 1.078, 24.279], [6.014, 8.025, 19.126], [4.647, 2.827, 23.891], [7.936, 9.998, 18.495], [3.396, 6.324, 22.299], [2.367, 2.644, 18.514], [1.984, 4.575, 22.784], [3.402, 9.838, 22.301], [2.211, 4.608, 20.723], [6.128, 9.83, 22.509], [8.962, 2.915, 20.255], [4.682, 7.892, 20.618], [3.353, 4.578, 24.257], [9.905, 2.823, 23.9], [0.868, 6.324, 22.5], [2.283, 1.279, 14.712], [8.608, 8.078, 24.274], [7.238, 4.578, 22.8], [0.55, 4.574, 24.318], [5.259, 2.452, 19.592], [3.4, 2.825, 22.3], [5.322, 10.039, 19.41], [3.354, 8.079, 24.251], [7.645, 1.02, 20.664], [9.108, 9.759, 20.095], [10.242, 2.218, 14.916], [9.902, 6.323, 23.9], [5.951, 8.651, 17.131], [8.607, 4.576, 24.274], [8.657, 9.835, 22.318], [1.299, 1.003, 18.746], [0.554, 1.074, 24.321], [2.136, 8.191, 20.645], [7.242, 1.078, 22.803], [4.156, 7.309, 18.35], [6.127, 2.827, 22.51], [7.237, 8.078, 22.801], [1.834, 8.331, 16.434], [5.743, 3.645, 16.96], [4.385, 0.733, 13.975], [10.2, 1.34, 20.003], [5.508, 6.506, 15.47], [6.094, 1.422, 16.91], [6.408, 7.634, 12.776], [10.693, 9.755, 18.721], [1.47, 2.788, 13.672], [4.37, 6.778, 15.488], [7.064, 6.199, 18.81], [1.599, 9.685, 14.685], [6.624, 6.214, 15.415], [10.697, 6.12, 14.307], [10.081, 0.071, 15.55], [7.998, 9.176, 16.391], [7.248, 9.596, 14.369], [1.627, 6.419, 18.632], [5.71, 2.524, 16.325], [10.335, 1.324, 15.836], [9.409, 7.682, 16.869], [0.706, 5.074, 14.417], [10.2, 7.15, 14.182]]}, "run_times": ["melt and quench of 2 cells with the learned potential PET-MAD, 64 runs (166 atoms): 2,106 to 6,745 s each on 4 vCPUs (AMD EPYC, Intel Xeon).", "r²SCAN relaxation, 125 runs (166 atoms): 161 to 999 s each on 16 vCPUs (AMD EPYC, Intel Xeon).", "HSE06 single point, 4 runs (166 atoms): 435 to 1,223 s each on 16 vCPUs (AMD EPYC, Intel Xeon)."]}